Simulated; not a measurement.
{"formula": "K3CdF6", "space_group": "P2_1/c", "property": "orbital make-up of the electronic states", "method": {"name": "r²SCAN, with Löwdin's projections of the states", "program": "our DFT code", "known_error": "In our tests on 61 crystals, our DFT code and VASP agreed within 0.05 eV on a centre and 1 point on a share nine times in ten, but another choice of orbitals often changes a share by 10 to 60% of itself, and typically moves a centre by 0.1 eV, or by 0.3 for an early metal's d and 0.7 for a metal's p."}, "notes": ["Our DFT code projects the states on free atoms' orbitals, made orthogonal by Löwdin's method, and our own script averages over energy, so counts and shares are approximate.", "A shell's centre is the mean energy of the middle 80% of its filled states, over all its element's atoms, and its marks are the means around their 10% and 90% points. Its count includes its share of the bonds, so a formally empty shell has one too.", "What a shell has below the lowest energy that is counted, as in the 2s bands of N, O and F, is left out, so its count can be short.", "In our tests against measurement (in arXiv:1505.05245 and arXiv:2007.11150), r²SCAN put the d states of Zn and Cd 1.6 to 3.2 eV too high.", "Energies are from the Fermi level, and states are counted down to −12 eV, or −17 for K 3p and Cd 4d. A shell may have gaps between its marks, so its centre is a mean and needn't be a level. Weight in a distant band can pull a mark far out, and the centre too.", "Densities of states are of both spins, and are converged to about 5%, except beside narrow peaks and in dips. Those at the Fermi level are averaged over about 0.1 eV, so beside a steep edge they take in its tail.", "The empty d shell of K isn't projected on, though those of Ca, Sr and Ba are. So the other atoms' figures take in part of that weight, and can read up to about a fifth higher than they would beside one of those three.", "The rest of the states lies in shells that aren't named, such as most elements' outer s, or in no orbital, as between the atoms. Most metals' empty p shells aren't projected on, so their neighbours' counts and shares take in part of that weight.", "The remaining notes are on the crystal's structure and ground state.", "Without a U, r²SCAN can turn an insulating oxide or halide with moments into a metal.", "r²SCAN can give a metal moments that are too large, or that the real one lacks, and can choose the wrong order."], "caution": "The crystal's structure or ground state is in some doubt; see the notes after the results.", "values": {"filled_shells": {"K 3p": {"electrons_per_atom": 6.0, "centre_eV": -10.11, "lower_mark_eV": -10.3, "upper_mark_eV": -9.9}, "Cd 4d": {"electrons_per_atom": 9.7, "centre_eV": -5.69, "lower_mark_eV": -6.2, "upper_mark_eV": -3.3}, "F 2p": {"electrons_per_atom": 5.7, "centre_eV": -1.57, "lower_mark_eV": -3.2, "upper_mark_eV": -0.9}}, "states_at_the_fermi_level_per_eV_per_atom": 0.96, "mean_states_per_eV_per_atom_in_ranges_from_the_fermi_level": {"−1.5 to 0 eV": 1.34, "−0.3 to 0 eV": 0.34, "0 to 0.3 eV": 0.33, "0 to 1.5 eV": 0.066}, "shares_at_the_fermi_level_percent": {"F 2p": 80, "Cd 4d": 18, "the rest": 2}, "states_at_the_fermi_level_per_eV_per_atom_of_its_element": {"Cd 4d": 1.76, "F 2p": 1.27}}, "structure": {"cell": {"a": 6.208, "b": 6.533, "c": 10.696, "beta": 124.55}, "sites": [["K", "2a", 0, 0, 0], ["K", "4e", 0.2239, 0.0587, 0.7453], ["Cd", "2d", 0.5, 0, 0.5], ["F", "4e", 0.1761, 0.18, 0.4523], ["F", "4e", 0.2518, 0.7315, 0.4271], ["F", "4e", 0.3909, 0.0569, 0.276]], "relaxed_in": "r²SCAN", "starting_structure": "a calculated one from the Alexandria database"}, "ground_state": {"method": "r²SCAN", "program": "our DFT code", "energy_above_hull_meV_per_atom": 20, "magnetic_order": "ferromagnetic", "kind_of_order_is_decided_in_this_method": false}, "notes_on_the_results": {"notes": ["Within 1.5 eV of the Fermi level the density of states, per eV and atom and averaged over about 0.1 eV, is highest (3.49) at −1.45 eV. It stays above half of that from −1.68 to −0.98 eV, which reaches beyond those 1.5 eV. Within 1.5 eV of the Fermi level it is lowest (0.000) at the upper end of that range.", "The remaining notes are on the crystal's structure and ground state.", "The magnetic order is undecided, since the lowest states are too close to rank with confidence."]}, "run_times": {"this_property": ["Our DFT code, r²SCAN single point with density of states (20 atoms, 144 k-points, 880-point k-mesh for the density of states, spin-polarised): 5.9 min on 16 vCPUs (Intel Xeon)."]}}